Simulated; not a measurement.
{"formula": "RhSbSe", "space_group": "P2_13", "property": "effective masses", "method": {"name": "r²SCAN without spin–orbit coupling or phonons, as the bare bands' conductivity masses, averaged over each edge's carriers at 300 K", "program": "The DFT code and BoltzTraP2 26.3.1", "known_error": "We have no test on the edges of a gap that may lie between d levels, whose masses depend strongly on the functional."}, "notes": ["The distance to the next band is the least at one k-point, among the states within 0.1 eV of the edge.", "Spin–orbit coupling on its heavy atoms can change the masses markedly.", "Coordinates of k are in the reciprocal axes of the conventional cell."], "caution": "The crystal's structure or ground state is in some doubt; see the notes after the results.", "values": {"electron_mass_mₑ": 1.9, "electron_density_of_states_mass_mₑ": 5.1, "effective_density_of_conduction_states_at_300_K_per_cm3": 2.9e+20, "conduction_bottom_at": "near k = (0.14, 0, 0)", "distance_to_the_next_conduction_band_eV": 0.0, "hole_mass_mₑ": 0.39, "hole_density_of_states_mass_mₑ": 2.1, "effective_density_of_valence_states_at_300_K_per_cm3": 7.5e+19, "valence_top_at": "near k = (0.39, 0.33, 0)", "distance_to_the_next_valence_band_eV": 0.25}, "structure": {"cell": {"a": 6.224}, "sites": [["Rh", "4a", 0.2539, 0.2539, 0.2539], ["Sb", "4a", 0.6271, 0.6271, 0.6271], ["Se", "4a", 0.8713, 0.8713, 0.8713]], "relaxed_in": "r²SCAN", "starting_structure": "a calculated one from the Materials Project"}, "ground_state": {"method": "r²SCAN", "program": "dft", "energy_above_hull_meV_per_atom": 0, "magnetic_order": "none"}, "notes_on_the_results": {"notes": ["The remaining notes are on the crystal's structure and ground state.", "Without spin–orbit coupling, a narrow gap in r²SCAN of a compound of Sb, Te, Hg or Tl can be too wide as well as too narrow."]}, "run_times": {"this_property": ["r²SCAN single point with band energies, 2 runs (12 atoms, 5×5×5 k-mesh): 11 s (bands at 2 k-points) and 17 s (bands at 22 k-points) on 4 vCPUs (AMD EPYC).", "r²SCAN single point with band energies, 5 runs (12 atoms, 5×5×5 k-mesh): from 18 s (bands at 139 k-points) to 34 s (bands at 320 k-points) on 16 vCPUs (AMD EPYC), summing to 2.2 min.", "BoltzTraP2, band interpolation and Boltzmann transport (12 atoms, 8 bands, 616 irreducible k-points): 17 s on 4 vCPUs (AMD EPYC).", "Together these used 38 vCPU-minutes."]}}